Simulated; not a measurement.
{"formula": "Sr2Cu(PO4)2", "space_group": "C2/m", "property": "lattice thermal conductivity", "of": {"temperature_K": 300}, "method": {"name": "the phonons' Boltzmann equation with three-phonon, four-phonon and isotope scattering but none by spins, and wave-like tunnelling between branches, on forces from r²SCAN", "program": "The DFT code, phono3py 4.13 and FourPhonon 1.3, with our own scripts for the force constants", "known_error": "In our test of r²SCAN near 300 K on 44 crystals that are bonded in three dimensions, it lay typically 13% above single crystals' measured values and 50% above polycrystals', and one in ten was off by a factor of 2. None of those was a metal or a magnet, or held hydrogen."}, "notes": ["The crystal is taken as perfectly ordered, and any mixing of its elements on one kind of site, as in a solid solution, would usually lower the conductivity, and greatly if their masses differ widely.", "The conductivity is a mean over directions, for the perfect lattice as it is at 0 K, whether or not that survives to this temperature.", "The force constants were fitted to the forces in 54 randomly displaced supercells, with Born charges found by perturbation theory with PBEsol+U, on the crystal as relaxed in that, with a U of 7 eV on Cu.", "The strongest bonds set the cubic forces' share, which says little of a loosely held atom.", "The carriers' medians are weighted by the heat that each mode carries, and that of the free path needn't be the product of the other two. These medians follow whichever modes still carry the heat, so more scattering can raise them.", "Branches are counted from the lowest at each wavevector.", "The phonons' mesh has 630 wavevectors, and a listed mode's share of the heat is that of all its equivalent wavevectors together. The modes nearest Γ also stand for the longer waves that the mesh misses, so their shares, and those of the lowest frequencies, depend on the mesh.", "Tunnelling between branches is in the conductivity, and is left out of the shares of the heat and of the medians.", "The grains' walls are taken to scatter every phonon. The values by axis within one grain have the bulk crystal's tunnelling.", "An element's sites are numbered in the order in which the structure lists them.", "The heat capacity and the diffusivity too are the vibrations' alone.", "Wavevectors q are in the reciprocal axes of the conventional cell.", "The remaining notes are on the crystal's structure and ground state.", "r²SCAN can choose the wrong magnetic order, or give one to a crystal that really has none."], "caution": "The crystal's structure or ground state is in some doubt; see the notes after the results.", "values": {"conductivity_W_per_m_K": 3.0, "conductivity_by_axis_W_per_m_K": {"a": 3.1, "b": 3.3, "c": 2.5}, "isotopically_pure_conductivity_W_per_m_K": 3.0, "conductivity_in_100_nm_grains_W_per_m_K": 2.4, "conductivity_by_axis_within_one_100_nm_grain_W_per_m_K": {"a": 2.3, "b": 2.9, "c": 2.0}, "frequency_below_which_heat_is_carried_in_100_nm_grains_cm-1": {"50%": 72, "90%": 247}, "percent_of_heat_by_the_lowest_three_branches_in_100_nm_grains": 67, "lattice_thermal_diffusivity_mm2_per_s": 1.5, "isochoric_heat_capacity_MJ_per_m3_K": 2.02, "heat_carriers": {"median_free_path_nm": 15, "median_speed_km_per_s": 2.8, "median_lifetime_ps": 4.9, "percent_of_heat_capacity_that_carries_half_the_heat": 1.4}, "frequency_below_which_heat_is_carried_cm-1": {"50%": 61, "90%": 196}, "percent_of_heat_by_frequency_cm-1": {"0 to 50": 36, "50 to 100": 39, "100 to 150": 9, "150 to 200": 6, "200 to 250": 2, "250 to 300": 1, "300 to 350": 1, "350 to 400": 0, "400 to 450": 1, "over 450": 4}, "percent_of_heat_by_branch": {"1": 22, "2": 29, "3": 23, "4": 4, "5": 2, "6": 1, "7 to 39": 20}, "modes_that_carry_the_most_heat": [{"branch": 3, "at": "q = (1/5, 0, 0)", "equivalent_wavevectors": 2, "frequency_cm-1": 35, "speed_km_per_s": 5.8, "lifetime_ps": 28, "percent_of_heat": 3.6}, {"branch": 2, "at": "q = (1/5, 0, 0)", "equivalent_wavevectors": 2, "frequency_cm-1": 18, "speed_km_per_s": 2.9, "lifetime_ps": 91, "percent_of_heat": 3.0}, {"branch": 3, "at": "q = (0, 1/9, 0)", "equivalent_wavevectors": 2, "frequency_cm-1": 49, "speed_km_per_s": 6.0, "lifetime_ps": 12, "percent_of_heat": 2.3}, {"branch": 2, "at": "q = (0, 0, 1/7)", "equivalent_wavevectors": 2, "frequency_cm-1": 22, "speed_km_per_s": 2.9, "lifetime_ps": 49, "percent_of_heat": 2.1}, {"branch": 2, "at": "q = (1/5, 1/9, 0)", "equivalent_wavevectors": 4, "frequency_cm-1": 33, "speed_km_per_s": 3.5, "lifetime_ps": 20, "percent_of_heat": 2.0}, {"branch": 1, "at": "q = (1/5, 1/9, 0)", "equivalent_wavevectors": 4, "frequency_cm-1": 22, "speed_km_per_s": 2.6, "lifetime_ps": 30, "percent_of_heat": 1.6}, {"branch": 3, "at": "q = (0, 1/9, 1/7)", "equivalent_wavevectors": 4, "frequency_cm-1": 54, "speed_km_per_s": 5.2, "lifetime_ps": 7.1, "percent_of_heat": 1.6}, {"branch": 3, "at": "q = (1/5, 1/9, −1/7)", "equivalent_wavevectors": 4, "frequency_cm-1": 57, "speed_km_per_s": 5.1, "lifetime_ps": 7.1, "percent_of_heat": 1.5}], "heat_capacity_weighted_anharmonic_linewidth_percent_of_frequency": 2.6, "cubic_forces_at_classical_thermal_displacements_percent_of_harmonic": 14, "four_phonon_percent_of_heat_carrying_phonons_scattering": 15, "tunnelling_percent_of_conductivity": 9}, "structure": {"cell": {"a": 11.535, "b": 5.081, "c": 6.577, "beta": 106.52}, "sites": [["Sr", "4i", 0.3287, 0, 0.2836], ["Cu", "2a", 0, 0, 0], ["P", "4i", 0.3576, 0, 0.7914], ["O", "4i", 0.2288, 0, 0.6403], ["O", "4i", 0.451, 0, 0.6696], ["O", "8j", 0.1301, 0.2547, 0.061]], "relaxed_in": "r²SCAN", "starting_structure": "a calculated one from the Materials Project"}, "ground_state": {"method": "r²SCAN", "program": "dft", "energy_above_hull_meV_per_atom": 0, "magnetic_order": "antiferromagnetic"}, "notes_on_the_results": {"notes": ["The forces are those of the antiferromagnetic state that was calculated, at 0 K. Its spins then have less symmetry than the crystal, so the fit averages the force constants over their domains, and misses the harmonic forces by 0.6%. Heat that the spins carry is left out, and so is their scattering of phonons. That scattering would lower the lattice's part, above all where the spins are disordered. In our test at 300 K, MnF₂, MnO and MnTe, and NiO and Fe₂O₃ with a U, came out at 0.7 to 1.4 times their measured conductivities, but Cr₂O₃ at 3.4 times.", "The conductivity would be 18% higher without four-phonon scattering, and 1% lower in the relaxation-time approximation.", "Our own correction for the longest sound waves, which phono3py's mesh samples poorly, gives 11% of the conductivity.", "Tunnelling isn't calculated again for the mean values without four-phonon scattering, with one isotope of each element and in grains, but is held at 0.26 W/(m K).", "By the fitted force constants, the lowest optical mode at Γ is 91 cm⁻¹, moving the atoms mostly along b, with 62% of its kinetic energy on Sr and 28% on O (19% on O2); and the lowest mode of the waves that double the cell, at q = (0, 0, 1/2), is 51 cm⁻¹, moving the atoms mostly along b, with 43% of its kinetic energy on Sr, 26% on O (20% on O3), 18% on Cu and 13% on P.", "A separate calculation of its harmonic spectrum, by frozen waves, found no imaginary mode at its own wavevectors.", "The remaining notes are on the crystal's structure and ground state.", "Without a U, the gap in r²SCAN of a compound with moments on an open d shell can be several times too narrow."]}, "run_times": {"this_property": ["Drawing of randomly displaced supercells: 3 s on 4 vCPUs (AMD EPYC).", "r²SCAN single point, 58 runs (spin-polarised): from 22 s (78 atoms, 6 k-points) to 2.1 min (130 atoms, 12 k-points) on 16 vCPUs, summing to 51 min.", "PBEsol+U single point, 3 runs (26 atoms, spin-polarised): from 7 s (32 k-points) to 14 s (108 k-points) on 16 vCPUs (AMD EPYC), summing to 30 s.", "PBEsol+U search for the lowest filling of the orbitals (26 atoms, 12 k-points, spin-polarised, light settings): 20 s on 4 vCPUs (AMD EPYC).", "PBEsol+U relaxation (26 atoms, 32 k-points, spin-polarised, 7 steps): 17 s on 16 vCPUs (AMD EPYC).", "PBEsol+U single point with band energies, 3 runs (26 atoms, 108 k-points, spin-polarised): from 18 s (bands at 15 k-points) to 52 s (bands at 135 k-points) on 16 vCPUs (AMD EPYC), summing to 1.8 min.", "PBEsol+U DFPT permittivity and Born charges with their ground state (26 atoms, 48 k-points, 96-point k-mesh for the field's response in a reduced basis, spin-polarised): 5.9 min on 16 vCPUs (AMD EPYC).", "phono3py and FourPhonon, phonon Boltzmann transport with three-phonon scattering and randomly sampled four-phonon processes, after a fit of force constants to given forces (13 atoms, 630 three-phonon q-points): 7.3 min on 16 vCPUs (AMD EPYC).", "Together these used 18 vCPU-hours."]}}